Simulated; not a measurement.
{"formula": "Bi2W2O9", "space_group": "Pbcn", "property": "Pockels effect", "method": {"name": "the symmetry of the structure as r²SCAN relaxed it, within 0.03 Å", "program": "dft", "known_error": "It is exact for that structure, but the relaxation can lose a weak distortion, and can't find one that the starting structure's symmetry forbids."}, "notes": ["The values leave out spin–orbit coupling."], "values": {"largest_r_pm_per_V": 0.0, "largest_n3r_pm_per_V": 0.0, "largest_n3r_over_the_permittivity_along_the_field_pm_per_V": 0.0}, "structure": {"cell": {"a": 23.836, "b": 5.436, "c": 5.458}, "sites": [["Bi", "8d", 0.1963, 0.2282, 0.1342], ["W", "8d", 0.0764, 0.2543, 0.6666], ["O", "4c", 0, 0.6911, 0.25], ["O", "8d", 0.0655, 0.0424, 0.4254], ["O", "8d", 0.0879, 0.4694, 0.9937], ["O", "8d", 0.1515, 0.1809, 0.7268], ["O", "8d", 0.2498, 0.012, 0.4141]], "relaxed_in": "r²SCAN", "starting_structure": "a measured one from the Crystallography Open Database"}, "ground_state": {"method": "r²SCAN", "program": "dft", "energy_above_hull_meV_per_atom": 0, "magnetic_order": "none"}, "notes_on_the_results": {"notes": ["It is zero, since the crystal has an inversion centre.", "The remaining notes are on the crystal's structure and ground state.", "The crystal's relaxation began in space group Pna2_1 with 52 atoms in the primitive cell, and ended within 0.03 Å of the higher symmetry of space group Pbcn.", "Without spin–orbit coupling, a wide gap in r²SCAN of an oxide of Bi is typically within about 10% of the measured edge of absorption."]}}